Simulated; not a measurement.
{"formula": "Rb3RuH7", "space_group": "Fmm2", "property": "effective masses", "method": {"name": "r²SCAN without spin–orbit coupling or phonons, as the bare bands' conductivity masses, averaged over each edge's carriers at 300 K", "program": "The DFT code and BoltzTraP2 26.3.1"}, "notes": ["A carrier's mass is the harmonic mean over directions.", "The distance to the next band is the least at one k-point, among the states within 0.1 eV of the edge.", "Values are capped at 50 mₑ. A heavier mass is only rough, and the interpolation's noise can make it far too light.", "Coordinates of k are in the reciprocal axes of the conventional cell.", "The remaining notes are on the crystal's structure and ground state.", "The gap in r²SCAN is typically 20 to 30% too narrow, by our tests."], "caution": "Some of these results are doubtful; see the notes after them.", "values": {"electron_mass_mₑ": 0.87, "electron_masses_by_direction_mₑ": {"along b": 0.44, "along c": 1.5, "along a": 2.0}, "electron_density_of_states_mass_mₑ": 1.1, "effective_density_of_conduction_states_at_300_K_per_cm3": 3e+19, "conduction_bottom_at": "zone-boundary point k = (0, 1, 0)", "distance_to_the_next_conduction_band_eV": 0.13, "hole_mass_mₑ": 38, "hole_masses_by_direction_mₑ": {"along b": 24, "along a": "over 50", "along c": "over 50"}, "hole_density_of_states_mass_mₑ": 40, "effective_density_of_valence_states_at_300_K_per_cm3": 6.4e+21, "valence_top_at": "zone-boundary point k = (0, 0, 1)", "distance_to_the_next_valence_band_eV": 0.0}, "structure": {"cell": {"a": 8.659, "b": 9.222, "c": 8.499}, "sites": [["Rb", "4a", 0, 0, 0], ["Rb", "8b", 0.25, 0.25, 0.2385], ["Ru", "4a", 0, 0, 0.4839], ["H", "4a", 0, 0, 0.6811], ["H", "8c", 0, 0.1873, 0.4841], ["H", "8d", 0.1072, 0, 0.325], ["H", "8d", 0.1848, 0, 0.5373]], "relaxed_in": "r²SCAN", "starting_structure": "a calculated one from the Alexandria database"}, "ground_state": {"method": "r²SCAN", "program": "dft", "energy_above_hull_meV_per_atom": 0, "magnetic_order": "none"}, "notes_on_the_results": {"notes": ["Holes, whose edge lies at the zone-boundary point k = (0, 0, 1): 23.8 mₑ along b, 53 along a and 56 along c, with a harmonic mean of 38.1. Their density-of-states mass, with all bands and valleys, is 40.3 mₑ. At the edge's own wavevector, the next band lies 0.21 eV lower. Among the states within 0.1 eV of the edge, that vertical distance falls to zero.", "With spin–orbit coupling the valence top is at Γ, so the holes' masses may differ from these."], "on_the_method": {"known_error": "We have no test on bands as narrow as its holes', whose masses depend strongly on the functional, and whose real carriers often hop as small polarons."}}, "run_times": {"this_property": ["r²SCAN single point with band energies, 2 runs (11 atoms, 4×4×4 k-mesh): 17 s (bands at 64 k-points) and 18 s (bands at 61 k-points) on 4 vCPUs (AMD EPYC).", "r²SCAN single point with band energies, 4 runs (11 atoms, 4×4×4 k-mesh): from 9 s (bands at 270 k-points) to 15 s (bands at 320 k-points) on 16 vCPUs (AMD EPYC), summing to 47 s.", "BoltzTraP2, band interpolation and Boltzmann transport (11 atoms, 4 bands, 620 irreducible k-points): 23 s on 4 vCPUs (Intel Xeon).", "Together these used 16 vCPU-minutes."]}}